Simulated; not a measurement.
{"formula": "C4H6HgN8S2", "space_group": "P2_1/c", "property": "orbital make-up of the electronic states", "method": {"name": "r²SCAN+rVV10, with Löwdin's projections of the states", "program": "our DFT code", "known_error": "In our tests on 61 crystals, our DFT code and VASP agreed within 0.05 eV on a centre and 1 point on a share nine times in ten, but another choice of orbitals often changes a share by 10 to 60% of itself, and typically moves a centre by 0.1 eV, or by 0.3 for an early metal's d and 0.7 for a metal's p."}, "notes": ["Our DFT code projects the states on free atoms' orbitals, made orthogonal by Löwdin's method, and our own script averages over energy, so counts and shares are approximate.", "A shell's centre is the mean energy of the middle 80% of its filled states, over all its element's atoms, and its marks are the means around their 10% and 90% points. Its count includes its share of the bonds, so a formally empty shell has one too.", "Energies are from the valence-band top, and states are counted down to −12 eV, or −17 for Hg 5d. A shell may have gaps between its marks, so its centre is a mean and needn't be a level. Weight in a distant band can pull a mark far out, and the centre too.", "The shares of the highest filled and the lowest empty state are means over any states that are degenerate with them. Those within 0.3 eV can differ, since a flatter band nearby can outweigh that state.", "These states are calculated without spin–orbit coupling, which would split Hg 5d.", "The remaining notes are on the crystal's structure and ground state.", "In a crystal of molecules, the gap in r²SCAN+rVV10 was typically 35 to 45% narrower than by G₀W₀ in our tests."], "caution": "Some of these results are doubtful; see the notes after them.", "values": {"filled_shells": {"Hg 5d": {"electrons_per_atom": 9.9, "centre_eV": -5.88, "lower_mark_eV": -6.8, "upper_mark_eV": -4.5}, "C 2p": {"electrons_per_atom": 2.7, "centre_eV": -5.9, "lower_mark_eV": -10.1, "upper_mark_eV": -2.7}, "N 2p": {"electrons_per_atom": 3.1, "centre_eV": -4.87, "lower_mark_eV": -10.7, "upper_mark_eV": -1.7}, "H 1s": {"electrons_per_atom": 0.6, "centre_eV": -5.82, "lower_mark_eV": -9.1, "upper_mark_eV": -3.2}, "S 3p": {"electrons_per_atom": 4.4, "centre_eV": -2.54, "lower_mark_eV": -6.5, "upper_mark_eV": -0.3}}, "shares_within_0.3_eV_of_the_valence_band_top_percent": {"S 3p": 70, "N 2p": 18, "Hg 5d": 6, "C 2p": 1, "the rest": 5}, "shares_within_0.3_eV_of_the_conduction_band_bottom_percent": {"S 3p": 20, "N 2p": 20, "C 2p": 10, "Hg 5d": 2, "H 1s": 1, "the rest": 47}, "shares_of_the_highest_filled_state_percent": {"S 3p": 67, "N 2p": 18, "Hg 5d": 7, "H 1s": 1, "the rest": 6}, "shares_of_the_lowest_empty_state_percent": {"S 3p": 23, "N 2p": 14, "C 2p": 7, "Hg 5d": 2, "H 1s": 1, "the rest": 53}}, "structure": {"cell": {"a": 11.7, "b": 5.46, "c": 7.601, "beta": 94.17}, "sites": [["Hg", "2a", 0, 0, 0], ["C", "4e", 0.2049, 0.0131, 0.3188], ["C", "4e", 0.3964, 0.1981, 0.258], ["N", "4e", 0.175, 0.6864, 0.9053], ["N", "4e", 0.2729, 0.7105, 0.4725], ["N", "4e", 0.3202, 0.029, 0.3378], ["N", "4e", 0.361, 0.6624, 0.9335], ["H", "4e", 0.3602, 0.1186, 0.7601], ["H", "4e", 0.4061, 0.1418, 0.1222], ["H", "4e", 0.4787, 0.3076, 0.8345], ["S", "4e", 0.1201, 0.2322, 0.2103]], "relaxed_in": "r²SCAN+rVV10", "starting_structure": "a measured one from the Crystallography Open Database"}, "ground_state": {"method": "r²SCAN+rVV10", "program": "our DFT code", "energy_above_hull_meV_per_atom": 309, "magnetic_order": "none"}, "notes_on_the_results": {"notes": ["What a shell has below the lowest energy that is counted, as in the 2s bands of N, O and F, is left out, so its count can be short. That limit may run through a band here, so the marks and centres of C 2p and N 2p may depend on it.", "The rest of the states lies in shells that aren't named, such as most elements' outer s, or in no orbital, as between the atoms. At the conduction-band bottom it is so large that the named shells are a poor description. Most metals' empty p shells aren't projected on, so their neighbours' counts and shares take in part of that weight.", "The remaining notes are on the crystal's structure and ground state.", "Its volume ends 5% smaller than in the measured structure from which it began. The calculation leaves out thermal and zero-point expansion."]}, "run_times": {"this_property": ["Our DFT code, r²SCAN+rVV10 single point with density of states (42 atoms, 60 k-points, 400-point k-mesh for the density of states): 57 s on 16 vCPUs (AMD EPYC)."]}}